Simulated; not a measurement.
{"formula": "Fr2CaZn3F12", "space_group": "R-3m", "property": "relaxed structure and formation energy", "method": {"name": "r²SCAN", "program": "dft", "known_error": "On oxides and halides in our tests, it missed measured formation enthalpies by 0.07 eV per atom and volumes by 1% on average."}, "notes": ["A learned potential took the relaxation's first steps, and DFT finished it. No distortion of lower symmetry was looked for, except any that an order of spins or orbitals brings, so the crystal may be unstable against one.", "The values with spin–orbit coupling rest on a further run, with no atom moved and the spins started along c. All the others leave it out.", "The hull is built from a list of measured and predicted phases of these elements, in the same method. Most of those were relaxed by a learned potential and then loosely by DFT, which in a few left the potential's cell as it was.", "The states at the Fermi level are averaged over about 0.1 eV.", "A label such as F1 counts that element's sites, in the structure's order.", "Our list of phases has no other structure of this formula, so none was compared.", "Nearly all the compounds of Fr from which the hull is built are copies of like elements' compounds, so a missing competing phase is likelier than usual.", "Francium has no stable isotope, so this crystal is radioactive.", "Without a U, r²SCAN can turn an insulating oxide or halide with moments into a metal.", "r²SCAN can give a metal moments that are too large, or that the real one lacks, and can choose the wrong order."], "caution": "Some of these results are doubtful; see the notes after them.", "structure": {"cell": {"a": 7.481, "c": 18.254}, "sites": [["Fr", "6c", 0, 0, 0.3846], ["Ca", "3a", 0, 0, 0], ["Zn", "9d", 0.5, 0, 0.5], ["F", "18h", 0.1273, 0.8727, 0.1746], ["F", "18h", 0.1499, 0.8501, 0.9376]], "relaxed_in": "r²SCAN", "before_relaxation": {"source": "a guess, made by putting other elements into another crystal's structure, with its cell estimated from like compounds, by learned potentials and a fit to DFT's volumes", "space_group": "R-3m", "cell": {"a": 7.498, "c": 18.288}, "sites": [["Fr", "6c", 0, 0, 0.3843], ["Ca", "3a", 0, 0, 0], ["Zn", "9d", 0.5, 0, 0.5], ["F", "18h", 0.1278, 0.8722, 0.1728], ["F", "18h", 0.1532, 0.8468, 0.939]]}}, "values": {"formation_energy_eV_per_atom": -2.705, "energy_above_hull_meV_per_atom": 0, "band_gap_eV": 0.0, "states_at_fermi_level_per_eV_per_atom": 0.28, "unenhanced_sommerfeld_coefficient_mJ_per_K2_per_mol_of_atoms": 0.66, "density_g_per_cm3": 5.12, "volume_Å3_per_atom": 16.39, "magnetic_order": "ferromagnetic", "kind_of_order_is_decided_in_this_method": false, "net_moment_μB_per_formula_unit": 2.0, "formation_energy_with_spin_orbit_eV_per_atom": -2.705, "band_gap_with_spin_orbit_eV": 0.0, "states_at_fermi_level_with_spin_orbit_per_eV_per_atom": 0.28, "dimensions_of_bonding": 3, "is_polar": false, "nearest_neighbours_Å": {"Zn–F": 1.92, "Ca–F": 2.25, "Fr–F": 3.15}, "neighbours": {"Fr": "9 F (3 at 3.15, 3 at 3.31 and 3 at 3.49 Å) [6 more F at 3.75 Å]", "Ca": "6 F at 2.25 Å [CaF₆ octahedron, angles 83 to 97°]", "Zn": "6 F (2 at 1.92 and 4 at 1.96 Å) [ZnF₆ octahedron, angles 86 to 94°]", "F1": "2 Zn at 1.96 Å (145° apart) and 2 Fr at 3.31 and 3.49 Å", "F2": "1 Zn at 1.92 Å, 1 Ca at 2.25 Å and 1 Fr at 3.15 Å"}, "shortest_distances_of_other_pairs_Å": {"Ca–Zn": 3.73, "Zn–Zn": 3.74}, "lowest_mixture_of_other_formulas": [{"formula": "FrZn3F9", "space_group": "P6/mmm", "share_of_atoms": 0.481, "formation_energy_eV_per_atom": -2.287, "structure_is_by_analogy": true}, {"formula": "Fr2ZnF5", "space_group": "P4/mmm", "share_of_atoms": 0.296, "formation_energy_eV_per_atom": -2.501, "structure_is_by_analogy": true}, {"formula": "CaF2", "space_group": "Fm-3m", "share_of_atoms": 0.167, "formation_energy_eV_per_atom": -4.245, "structure_is_from": "the Materials Project"}, {"formula": "ZnF2", "space_group": "P4_2/mnm", "share_of_atoms": 0.056, "formation_energy_eV_per_atom": -2.591, "structure_is_from": "the Materials Project"}], "energy_above_that_mixture_meV_per_atom": -11}, "notes_on_the_results": {"notes": ["Through its 6 F, Ca shares corners with 6 Zn. Through its 6 F, Zn shares corners with 2 Ca and 4 Zn (Zn–F–Zn 145°). That count leaves out Fr.", "The formation energy is relative to bcc Fr (a calculated form, as the solid has never been made), fcc Ca, hcp Zn and F₂ molecules.", "The relaxed crystal is itself among the listed phases, one built by analogy with a form of Cs₂CaZn₃F₁₂.", "The magnetic order is undecided, since the lowest states are too close to rank with confidence.", "Its Fermi level lies about 0.5 eV below a gap of about 5.7 eV, with 2 holes between them for every 18 atoms."]}, "run_times": {"relaxation_and_ground_state": ["The learned potential PET-MAD, first guess at the structure, which DFT may not use (18 atoms): 12 s on 4 vCPUs (AMD EPYC).", "r²SCAN single point, 3 runs (18 atoms): from 25 s (4×4×4 k-mesh, light settings) to 51 s (4×4×4 k-mesh, spin-polarised, light settings) on 4 vCPUs (Intel Xeon), summing to 1.9 min.", "r²SCAN single point, 10 runs (spin-polarised): from 18 s (36 atoms, 32 k-points, light settings) to 67 s (18 atoms, 7×7×7 k-mesh) on 16 vCPUs, summing to 7.4 min.", "r²SCAN relaxation (18 atoms, 5×5×5 k-mesh, spin-polarised, 9 steps): 94 s on 16 vCPUs (Intel Xeon).", "r²SCAN single point with band energies, 2 runs (18 atoms, 400 k-points, spin-polarised): 31 s (bands at 4 k-points) and 50 s (bands at 101 k-points) on 16 vCPUs (AMD EPYC).", "r²SCAN single point with density of states (18 atoms, 4×4×4 k-mesh, 8×8×8 k-mesh for the density of states, spin-polarised): 38 s on 16 vCPUs (Intel Xeon).", "r²SCAN+SOC single point with density of states (18 atoms, 4×4×4 k-mesh, 8×8×8 k-mesh for the density of states): 2.2 min on 16 vCPUs (AMD EPYC).", "Together these used 3.6 vCPU-hours."]}}